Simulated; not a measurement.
{"formula": "Ti4Rh7Si6", "space_group": "Im-3m", "property": "plasma frequency and Fermi velocity", "method": {"name": "r²SCAN", "program": "The DFT code and BoltzTraP2 26.3.1", "known_error": "In our tests on 28 metals, its plasma frequencies missed the measured ones by 13% in the median and were mostly too high, most of all in the magnets Fe and FeSn, at 1.7 and 2.6 times the measured."}, "notes": ["BoltzTraP2 interpolated the bands from 47 irreducible k-points. The sums over the Fermi surface are at 300 K, without spin–orbit coupling. The plasma frequency is Drude's, unscreened. All electrons are taken to have one mean free path λ, which isn't calculated. Correlations that make electrons heavier are left out."], "structure": {"cell": {"a": 7.834}, "sites": [["Ti", "8c", 0.25, 0.25, 0.25], ["Rh", "2a", 0, 0, 0], ["Rh", "12d", 0.25, 0, 0.5], ["Si", "12e", 0.3159, 0, 0]], "relaxed_in": "r²SCAN", "starting_structure": "a calculated one from the Alexandria database"}, "values": {"plasma_frequency_eV": 1.91, "rms_fermi_velocity_1e5_m_per_s": 2.44, "resistivity_times_mean_free_path_1e-16_ohm_m2": 34.4}, "ground_state": {"method": "r²SCAN", "program": "dft", "energy_above_hull_meV_per_atom": 47, "magnetic_order": "none"}, "notes_on_the_results": {"notes": ["On their own k-mesh, these sums have 0.33 states per eV and atom at the Fermi level."]}, "run_times": {"this_property": ["r²SCAN single point with band energies (17 atoms, 6×6×6 k-mesh, bands at 20 k-points): 11 s on 4 vCPUs (AMD EPYC).", "r²SCAN single point with band energies, 2 runs (17 atoms, 6×6×6 k-mesh): 5 s (bands at 47 k-points) and 31 s (bands at 320 k-points) on 16 vCPUs.", "BoltzTraP2, band interpolation and Boltzmann transport, 2 runs (17 atoms, 8 bands): 3 s (20 irreducible k-points) and 3 s (47 irreducible k-points) on 4 vCPUs (Intel Xeon).", "Together these used 11 vCPU-minutes."]}}